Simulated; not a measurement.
{"series": "CH3C(O)CC(CH3)O* + O* → CH3C(O)CC(CH2)O* + OH*, on the clean faces of conductors", "what_changes": "the face", "about": "These values are gathered from the members' own records, and the series may have further members that aren't given here. A pair of members is compared in the methods that have both. The methods disagree on it if two put it in opposite orders, each by more than any stated margin, and it's otherwise too close to tell if one is within that margin. Signs are counted likewise. A percentage is null where the mean size is within the margin. Agreement between methods doesn't show that they're right.", "quantities": [{"quantity": "the reaction's energy, in eV", "methods_and_checks": ["Plane-wave PAW DFT. rev-vdW-DF2 made the structures and vibrations, from starts that learned potentials proposed, and r²SCAN+rVV10, optB88-vdW and RPBE are single points on those structures. optB88-vdW is close kin to rev-vdW-DF2, so their agreement shows little, and RPBE has no dispersion, so it binds large fragments too weakly. A star marks what is adsorbed. Each fragment is alone in its cell on a clean face, where a film that grows is crowded and rough. Energies are electronic, with no zero-point energy unless they say so. Against 9 binding energies of H, O and small molecules on Ru, Rh and Ir, derived from measurements, the mean absolute error was 0.33 eV (29% of the mean size) in rev-vdW-DF2, 0.49 (43%) in r²SCAN+rVV10, 0.33 (29%) in optB88-vdW and 0.29 (25%) in RPBE. In rev-vdW-DF2, all of them were too strong. RPBE's error is mostly that of NH₃ and two alkanes, which it binds too weakly or not at all. In rev-vdW-DF2, 7 differences between them of over 0.2 eV (0.61 on average) were 25% off, and 100% had the right sign. So rev-vdW-DF2 missed our pass mark (0.2 eV and 25%, with differences under 50% off and 85% right in sign). Trends between faces are barely tested. No measured case had a halogen, a precursor or a large ligand, or was on Mo or a compound."], "members": [{"member": "Ir(211)", "rev-vdW-DF2": 0.17, "r²SCAN+rVV10": -0.01, "optB88-vdW": 0.28, "RPBE": 0.89}, {"member": "Mo(110)", "rev-vdW-DF2": 0.92, "r²SCAN+rVV10": 0.86, "optB88-vdW": 0.96, "RPBE": 1.11}], "agreement": {"margin": 0.05, "all methods but RPBE": {"on_each_member's_sign": {"agree": 1, "disagree": 0, "too_close_to_tell": 1}, "on_each_pair's_order": {"agree": 1, "disagree": 0}}, "all methods": {"on_each_member's_sign": {"agree": 1, "disagree": 0, "too_close_to_tell": 1}, "on_each_pair's_order": {"agree": 1, "disagree": 0}}, "r²SCAN+rVV10 against rev-vdW-DF2": {"on_each_member's_sign": {"agree": 1, "disagree": 0, "too_close_to_tell": 1}, "on_each_pair's_order": {"agree": 1, "disagree": 0}, "mean_difference": -0.12, "mean_absolute_difference_as_percent_of_the_mean_size": 22.0, "mean_absolute_difference_in_changes_between_members_as_percent_of_their_mean_size": 16.0}, "optB88-vdW against rev-vdW-DF2": {"on_each_member's_sign": {"agree": 2, "disagree": 0}, "on_each_pair's_order": {"agree": 1, "disagree": 0}, "mean_difference": 0.075, "mean_absolute_difference_as_percent_of_the_mean_size": 13.8, "mean_absolute_difference_in_changes_between_members_as_percent_of_their_mean_size": 9.3}, "RPBE against rev-vdW-DF2": {"on_each_member's_sign": {"agree": 2, "disagree": 0}, "on_each_pair's_order": {"agree": 1, "disagree": 0}, "mean_difference": 0.455, "mean_absolute_difference_as_percent_of_the_mean_size": 83.5, "mean_absolute_difference_in_changes_between_members_as_percent_of_their_mean_size": 70.7}}}, {"quantity": "the barrier, as the rise from the reactants to the highest of them, the top and the products, in eV", "methods_and_checks": ["Plane-wave PAW DFT. rev-vdW-DF2 made the structures and vibrations, from starts that learned potentials proposed, and r²SCAN+rVV10, optB88-vdW and RPBE are single points on those structures. optB88-vdW is close kin to rev-vdW-DF2, so their agreement shows little, and RPBE has no dispersion, so it binds large fragments too weakly. A star marks what is adsorbed. Each fragment is alone in its cell on a clean face, where a film that grows is crowded and rough. Energies are electronic, with no zero-point energy unless they say so. Against 15 barriers of small molecules on Ru, Rh, Ir and NiAl, derived from measurements (three are those of functionals that match molecular beams, one of them RPBE), the mean absolute error was 0.41 eV (46% of the mean size) in rev-vdW-DF2, 0.50 (55%) in r²SCAN+rVV10, 0.35 (39%) in optB88-vdW and 0.16 (18%) in RPBE. On average rev-vdW-DF2 put the 7 from the gas 0.56 eV (77%) too low, the 5 splittings on the surface 0.29 eV (31%) too low and the 3 recombinations 0.28 eV (22%) too high. In rev-vdW-DF2, 29 differences between them of over 0.2 eV (0.87 on average) were 58% off, and 86% had the right sign. So rev-vdW-DF2 missed our pass mark (0.2 eV and 25%, with differences under 50% off and 85% right in sign). RPBE met it. Trends between faces are barely tested. No measured case had a halogen, a precursor or a large ligand, or was on Mo or a silicide."], "members": [{"member": "Ir(211)", "rev-vdW-DF2": 1.48, "r²SCAN+rVV10": 1.5, "optB88-vdW": 1.53, "RPBE": 1.92}, {"member": "Mo(110)", "rev-vdW-DF2": 1.37, "r²SCAN+rVV10": 1.26, "optB88-vdW": 1.43, "RPBE": 1.62}], "agreement": {"margin": 0.05, "all methods but RPBE": {"on_each_member's_sign": {"agree": 2, "disagree": 0}, "on_each_pair's_order": {"agree": 1, "disagree": 0}}, "all methods": {"on_each_member's_sign": {"agree": 2, "disagree": 0}, "on_each_pair's_order": {"agree": 1, "disagree": 0}}, "r²SCAN+rVV10 against rev-vdW-DF2": {"on_each_member's_sign": {"agree": 2, "disagree": 0}, "on_each_pair's_order": {"agree": 1, "disagree": 0}, "mean_difference": -0.045, "mean_absolute_difference_as_percent_of_the_mean_size": 4.6, "mean_absolute_difference_in_changes_between_members_as_percent_of_their_mean_size": 118.2}, "optB88-vdW against rev-vdW-DF2": {"on_each_member's_sign": {"agree": 2, "disagree": 0}, "on_each_pair's_order": {"agree": 1, "disagree": 0}, "mean_difference": 0.055, "mean_absolute_difference_as_percent_of_the_mean_size": 3.9, "mean_absolute_difference_in_changes_between_members_as_percent_of_their_mean_size": 9.1}, "RPBE against rev-vdW-DF2": {"on_each_member's_sign": {"agree": 2, "disagree": 0}, "on_each_pair's_order": {"agree": 1, "disagree": 0}, "mean_difference": 0.345, "mean_absolute_difference_as_percent_of_the_mean_size": 24.2, "mean_absolute_difference_in_changes_between_members_as_percent_of_their_mean_size": 172.7}}}]}